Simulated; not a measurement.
{"formula": "Ag5In2O6", "space_group": "P-31m", "property": "plasma frequency and Fermi velocity", "method": {"name": "r²SCAN", "program": "The DFT code and BoltzTraP2 26.3.1", "known_error": "In our tests on 28 metals, its plasma frequencies missed the measured ones by 13% in the median and were mostly too high, most of all in the magnets Fe and FeSn, at 1.7 and 2.6 times the measured."}, "notes": ["BoltzTraP2 interpolated the bands from 146 irreducible k-points. The sums over the Fermi surface are at 300 K, without spin–orbit coupling. The plasma frequency is Drude's, unscreened. All electrons are taken to have one mean free path λ, which isn't calculated. Correlations that make electrons heavier are left out."], "caution": "The crystal's structure or ground state is in some doubt; see the notes after the results.", "structure": {"cell": {"a": 5.821, "c": 6.263}, "sites": [["Ag", "2e", 0, 0, 0.2337], ["Ag", "3f", 0.5, 0, 0], ["In", "2d", "1/3", "2/3", 0.5], ["O", "6k", 0.3816, 0, 0.3095]], "relaxed_in": "r²SCAN", "starting_structure": "a calculated one from the Open Quantum Materials Database"}, "values": {"plasma_frequency_eV": 1.93, "rms_fermi_velocity_1e5_m_per_s": 2.02, "resistivity_times_mean_free_path_1e-16_ohm_m2": 29.0, "lowest_plasma_frequency_eV": 1.78, "highest_plasma_frequency_eV": 2.0, "resistivity_times_mean_free_path_along_best_axis_1e-16_ohm_m2": 27.5, "resistivity_times_mean_free_path_along_worst_axis_1e-16_ohm_m2": 32.5}, "ground_state": {"method": "r²SCAN", "program": "dft", "energy_above_hull_meV_per_atom": 26, "magnetic_order": "none"}, "notes_on_the_results": {"notes": ["The plasma frequency is 2.00 eV in the ab plane and 1.78 along c, with a root mean square of 1.93. On their own k-mesh, these sums have 0.49 states per eV and atom at the Fermi level.", "The resistivity times λ is 27.5 × 10⁻¹⁶ Ω m² in the ab plane and 32.5 along c, with a harmonic mean of 29.0.", "The remaining notes are on the crystal's structure and ground state.", "By the formula's charges, there are holes on its Ag or its anions, which r²SCAN may spread too far. So the real crystal may have moments or a gap, as most other salts with such holes do in our calculations."]}, "run_times": {"this_property": ["r²SCAN single point with band energies, 3 runs (13 atoms, 7×7×7 k-mesh): from 8 s (bands at 65 k-points) to 19 s (bands at 320 k-points) on 16 vCPUs (AMD EPYC), summing to 38 s.", "BoltzTraP2, band interpolation and Boltzmann transport, 2 runs (13 atoms, 6 bands): 4 s (65 irreducible k-points) and 4 s (146 irreducible k-points) on 4 vCPUs (AMD EPYC).", "Together these used 11 vCPU-minutes."]}}